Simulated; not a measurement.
{"formula": "Sr2InAlS5", "space_group": "Cmc2_1", "property": "effective masses", "method": {"name": "r²SCAN without spin–orbit coupling or phonons, as the bare bands' conductivity masses, averaged over each edge's carriers at 300 K", "program": "The DFT code and BoltzTraP2 26.3.1", "known_error": "In our tests against HSE06 with spin–orbit coupling, r²SCAN's mean masses were 8% off for the electrons of 12 semiconductors and 13% off for the holes of nine, which were mostly too light."}, "notes": ["A carrier's mass is the harmonic mean over directions.", "The distance to the next band is the least at one k-point, among the states within 0.1 eV of the edge.", "The remaining notes are on the crystal's structure and ground state.", "The gap in r²SCAN is typically 20 to 30% too narrow, by our tests."], "structure": {"cell": {"a": 3.877, "b": 17.774, "c": 12.196}, "sites": [["Sr", "4a", 0, 0.1128, 0], ["Sr", "4a", 0, 0.1242, 0.3657], ["In", "4a", 0, 0.2164, 0.6502], ["Al", "4a", 0, 0.4386, 0.2406], ["S", "4a", 0, 0.0476, 0.6396], ["S", "4a", 0, 0.2865, 0.0078], ["S", "4a", 0, 0.3161, 0.2968], ["S", "4a", 0, 0.3557, 0.6791], ["S", "4a", 0, 0.4984, 0.3992]], "relaxed_in": "r²SCAN", "starting_structure": "a calculated one from the Alexandria database"}, "values": {"electron_mass_mₑ": 0.42, "electron_masses_by_direction_mₑ": {"along a": 0.28, "along b": 0.5, "along c": 0.68}, "electron_density_of_states_mass_mₑ": 0.43, "effective_density_of_conduction_states_at_300_K_per_cm3": 7.1e+18, "conduction_bottom_at": "Γ", "distance_to_the_next_conduction_band_eV": 0.26, "hole_mass_mₑ": 2.5, "hole_masses_by_direction_mₑ": {"along a": 1.3, "along c": 3.6, "along b": 6.8}, "hole_density_of_states_mass_mₑ": 2.8, "effective_density_of_valence_states_at_300_K_per_cm3": 1.2e+20, "valence_top_at": "Γ", "distance_to_the_next_valence_band_eV": 0.0}, "ground_state": {"method": "r²SCAN", "program": "dft", "energy_above_hull_meV_per_atom": 23, "magnetic_order": "none"}, "run_times": {"this_property": ["r²SCAN single point with band energies, 6 runs (18 atoms, 24 k-points): from 13 s (bands at 43 k-points) to 81 s (bands at 320 k-points) on 16 vCPUs (AMD EPYC), summing to 4.2 min.", "BoltzTraP2, band interpolation and Boltzmann transport (18 atoms, 10 bands, 498 irreducible k-points): 13 s on 4 vCPUs (Intel Xeon).", "Together these used 69 vCPU-minutes."]}}